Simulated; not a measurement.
{"formula": "AgTe3", "space_group": "Im-3m", "property": "plasma frequency and Fermi velocity", "method": {"name": "r²SCAN+rVV10", "program": "The DFT code and BoltzTraP2 26.3.1", "known_error": "In our tests on 28 metals, its plasma frequencies missed the measured ones by 13% in the median and were mostly too high, most of all in the magnets Fe and FeSn, at 1.7 and 2.6 times the measured."}, "notes": ["BoltzTraP2 interpolated the bands from 11076 irreducible k-points. The sums over the Fermi surface are at 300 K, without spin–orbit coupling. The plasma frequency is Drude's, unscreened. All electrons are taken to have one mean free path λ, which isn't calculated. Correlations that make electrons heavier are left out.", "The remaining notes are on the crystal's structure and ground state.", "The measured crystal that matches it was made under high pressure, and may be only metastable at normal pressure."], "structure": {"cell": {"a": 6.074}, "sites": [["Ag", "2a", 0, 0, 0], ["Te", "6b", 0, 0.5, 0.5]], "relaxed_in": "r²SCAN+rVV10", "starting_structure": "a measured one from the Crystallography Open Database"}, "values": {"plasma_frequency_eV": 6.74, "rms_fermi_velocity_1e5_m_per_s": 9.26, "resistivity_times_mean_free_path_1e-16_ohm_m2": 11.8}, "ground_state": {"method": "r²SCAN+rVV10", "program": "dft", "energy_above_hull_meV_per_atom": 11, "magnetic_order": "none"}, "notes_on_the_results": {"notes": ["The remaining notes are on the crystal's structure and ground state.", "The crystal's relaxation began in space group R3m with 4 atoms in the primitive cell, and ended within 0.03 Å of the higher symmetry of space group Im-3m."]}, "run_times": {"this_property": ["r²SCAN+rVV10 single point with band energies, 2 runs (4 atoms, 8×8×8 k-mesh): 16 s (bands at 85 k-points) and 22 s (bands at 231 k-points) on 4 vCPUs (AMD EPYC).", "r²SCAN+rVV10 single point with band energies, 14 runs (4 atoms, 8×8×8 k-mesh): from 6 s (bands at 320 k-points) to 30 s (bands at 1,947 k-points) on 16 vCPUs (AMD EPYC), summing to 4.4 min.", "BoltzTraP2, band interpolation and Boltzmann transport, 4 runs (4 atoms, 4 bands): from 9 s (85 irreducible k-points) to 21 s (1,368 irreducible k-points) on 4 vCPUs (AMD EPYC), summing to 51 s.", "BoltzTraP2, band interpolation and Boltzmann transport, 2 runs (4 atoms, 4 bands): 62 s (3,894 irreducible k-points) and 9.2 min (11,076 irreducible k-points) on 32 vCPUs (AMD EPYC).", "Together these used 6.7 vCPU-hours."]}}